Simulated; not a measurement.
{"material": "Hf₂Ni on ZnO(0001)", "family": "contacts to zinc oxide and gallium oxide", "design": {"semiconductor": "ZnO", "face": "(0001)", "contact": "Hf2Ni"}, "name": "Hf₂Ni on ZnO(0001)", "semiconductor": "ZnO", "semiconductor_face": "(0001)", "contact": "Hf2Ni", "contact_structure": "relaxed from COD 1524523", "contact_space_group": "I4/mcm", "spin": "none, so any magnetic order is left out", "terminating_element": null, "segregated_element": null, "method": "Periodic cells of alternating semiconductor and contact, each with two interfaces and its own orientation of the contact, which takes the strain. The learned potential PET-MAD chose each cell's endings and arrangement. Our DFT code then relaxed all but the semiconductor's middle in r²SCAN (PAW, 480 eV). A barrier joins r²SCAN's Fermi level to the bulk's HSE06 band edges through the electrostatic potential in that middle, with spin–orbit coupling in the valence edge. It is the named face's, and the interface energy is the mean of that face's and the opposite one's. The interface energy is against the bulk semiconductor and the strained contact, whose strain energy is the learned potential's, at the chemical potentials given, which are in the middle of any range that is left free, and against the pure element for any added atoms. That with no reservoir has each cell at the potentials that favour it least, of those that the two crystals allow. A relaxation has settled once its forces are under 0.12 eV/Å and the next step promises under 0.03 eV, or once they are under 0.35 eV/Å and two steps have gained under 0.03 eV.", "check_against_measurements": {"summary": "This method failed its comparison with measurements on such contacts. Against published electron barriers of 28 contacts on ZnO and β-Ga₂O₃, it was 0.57 eV off (root mean square), and 0.28 eV too low on average. The difference between two contacts was 0.75 eV off, which is worse than the 0.25 eV of predicting none, as it makes barriers vary with the metal far more than measured ones do. Compounds and interface energies are unchecked. That comparison came before the search was made to favour stoichiometric faces, and a rerun of most of its cases was still worse than predicting none. The calculated gaps of ZnO and β-Ga₂O₃ are only 2.50 and 4.19 eV, against a measured 3.35 (as quoted in Allen's thesis, University of Canterbury, 2008) and 4.88 (as quoted by Mock et al., Physical Review B 96, 245205, 2017), so hole barriers are probably too low. So these values are this method's, and aren't known to be a real contact's.", "properties": {}}, "notes": ["on this polar face the barrier is rough, as the potential's slope in the semiconductor's middle is followed in a straight line to the face", "every interface is clean and at 0 K; the search lets the outer 3 to 4 Å of each crystal mix, which for a reactive metal can take up most or all of the contact, as that may be only 11 Å thick", "the search is short and can miss the lowest arrangement, and the barriers have no image lowering or band bending", "the k-mesh is shifted to leave out the zone's centre, so states at a band's very edge aren't sampled; a negative barrier means that the Fermi level lies in the band, and its size is rough", "VASP supplied the band edges' small steps from the k-mesh to the true extrema, and the spin–orbit shift", "in choosing the cells, any more or less O than a stoichiometric face has was priced at whichever end of the semiconductor's range of chemical potentials favours it least", "the search could add or remove outer atoms, so the element that meets the contact needn't be the one that usually ends this face"], "caution": "Some of these results are doubtful; see the notes after them.", "electron_barrier_eV": -0.14, "hole_barrier_eV": 2.64, "hse06_band_gap_eV": 2.5, "interface_energy_J_per_m2": -5.4, "interface_energy_with_no_reservoir_J_per_m2": -3.04, "values_are": "means over the cells", "cells_without_a_result": 0, "barrier_standard_error_eV": 0.27, "barrier_standard_error_is": "from the 0.27 eV by which such a contact's cells usually scatter", "chemical_potentials_against_the_elements_eV": {"Zn": -1.64, "O": -1.64, "Hf": -0.24, "Ni": -0.48}, "cells": [{"contact_face": "(110)", "contact_strains_percent": [-5.0, -5.5], "area_angstrom2": 63.6, "formula": "Hf34Ni12O66Zn56", "electron_barrier_eV": -0.14, "hole_barrier_eV": 2.64, "interface_energy_J_per_m2": -5.4, "rough_electron_barrier_at_the_opposite_face_eV": -0.3, "depth_of_the_deepest_atom_whose_bonding_differs_from_the_bulks_angstrom": 5.2, "k_mesh": [4, 4, 1], "largest_force_eV_per_angstrom": 0.1, "relaxation_settled": true, "thickest_mixed_layer_angstrom": 3.7, "contact_atoms": 46, "contact_atoms_over_3.6_angstrom_from_the_semiconductors": 16, "structure_from_the_learned_potential": {"lattice_angstrom": [[-1.619, 8.415, 0.0], [-6.478, -5.61, 0.0], [3.759, -0.121, 35.625]], "species": ["Ni", "Ni", "Ni", "Ni", "Ni", "Ni", "Hf", "Hf", "Hf", "Hf", "O", "Hf", "Hf", "O", "Hf", "Hf", "O", "O", "O", "Zn", "O", "O", "Hf", "O", "O", "Zn", "Zn", "Zn", "Zn", "Zn", "Zn", "O", "O", "O", "O", "O", "O", "O", "Zn", "Zn", "Zn", "Zn", "Zn", "Zn", "Zn", "O", "O", "O", "O", "O", "O", "O", "Zn", "Zn", "Zn", "Zn", "Zn", "Zn", "Zn", "O", "O", "O", "O", "O", "O", "O", "Zn", "Zn", "Zn", "Zn", "Zn", "Zn", "Zn", "O", "O", "O", "O", "O", "O", "O", "Zn", "Zn", "Zn", "Zn", "Zn", "Zn", "Zn", "O", "O", "O", "O", "O", "O", "O", "Zn", "Zn", "Zn", "Zn", "Zn", "Zn", "Zn", "O", "O", "O", "O", "O", "O", "O", "Zn", "Zn", "Zn", "Zn", "Zn", "Zn", "Zn", "Zn", "Zn", "Zn", "Zn", "O", "Zn", "O", "Zn", "Zn", "O", "O", "Hf", "O", "O", "O", "Hf", "Hf", "Hf", "O", "Hf", "O", "O", "O", "O", "O", "O", "O", "Hf", "Hf", "Hf", "Hf", "Hf", "Hf", "Hf", "Hf", "Ni", "Ni", "Ni", "Ni", "Ni", "Ni", "Hf", "Hf", "Hf", "Hf", "Hf", "Hf", "Hf", "Hf", "Hf", "Hf", "Hf", "Hf"], "cartesian_positions_angstrom": [[-6.795, 0.102, -15.423], [-5.109, -1.677, -15.382], [-3.511, 2.933, -15.376], [-2.048, 0.975, -15.36], [-5.137, 4.747, -15.179], [-1.954, 7.511, -15.179], [-6.074, -4.078, -14.781], [-4.509, 0.786, -14.556], [-2.564, 5.047, -14.19], [-2.776, -1.209, -13.154], [-6.716, -3.292, -13.005], [-5.841, -1.469, -12.834], [-2.192, 1.888, -12.694], [-1.099, 5.246, -12.583], [-5.089, 3.942, -12.498], [-7.693, 1.749, -12.473], [-3.016, 3.83, -12.399], [-4.126, -2.534, -12.278], [-1.428, -0.018, -12.123], [-4.756, 1.017, -11.938], [-6.858, 3.42, -11.342], [-6.24, -1.662, -10.71], [-1.738, 4.522, -10.616], [-1.807, 2.381, -10.651], [-1.629, 6.62, -10.539], [-6.336, -3.712, -10.272], [-4.465, -0.738, -10.089], [-1.963, -1.208, -10.049], [-6.177, 1.804, -10.026], [-3.626, 1.866, -9.962], [-4.533, 4.643, -9.804], [-1.662, 4.623, -8.477], [-6.424, -3.752, -8.302], [-4.863, -0.921, -8.148], [-1.61, -0.918, -8.118], [-6.471, 1.883, -8.129], [-3.263, 1.866, -8.062], [-4.868, 4.689, -7.915], [-1.578, 2.772, -7.606], [-6.528, -0.035, -7.582], [0.001, 0.026, -7.531], [-4.909, -2.769, -7.476], [-3.159, 5.624, -7.477], [-3.237, -0.018, -7.442], [-4.878, 2.789, -7.375], [-4.877, -2.788, -5.525], [-6.506, -0.009, -5.618], [-3.237, -0.002, -5.5], [-4.862, 2.799, -5.45], [0.001, 0.01, -5.57], [-1.6, 2.81, -5.636], [-3.207, 5.604, -5.542], [-6.487, -3.742, -4.89], [-1.606, 4.646, -4.887], [-4.884, -0.915, -4.892], [-6.503, 1.847, -4.892], [-1.605, -0.936, -4.888], [-3.204, 1.88, -4.891], [-4.862, 4.699, -4.894], [-6.478, -3.74, -2.929], [-1.619, 4.675, -2.929], [-4.858, -0.935, -2.929], [-6.478, 1.87, -2.929], [-1.619, -0.935, -2.929], [-3.239, 1.87, -2.929], [-4.858, 4.675, -2.929], [-4.858, -2.805, -2.296], [-6.478, 0.0, -2.296], [-3.239, 0.0, -2.296], [-4.858, 2.805, -2.296], [0.0, 0.0, -2.296], [-1.619, 2.805, -2.296], [-3.239, 5.61, -2.296], [-4.858, -2.805, -0.316], [-6.478, 0.0, -0.316], [-3.239, 0.0, -0.316], [-4.858, 2.805, -0.316], [0.0, 0.0, -0.316], [-1.619, 2.805, -0.316], [-3.239, 5.61, -0.316], [-6.478, -3.74, 0.316], [-1.619, 4.675, 0.316], [-4.858, -0.935, 0.316], [-6.478, 1.87, 0.316], [-1.619, -0.935, 0.316], [-3.239, 1.87, 0.316], [-4.858, 4.675, 0.316], [-6.478, -3.74, 2.296], [-1.619, 4.675, 2.296], [-4.858, -0.935, 2.296], [-6.478, 1.87, 2.296], [-1.619, -0.935, 2.296], [-3.239, 1.87, 2.296], [-4.858, 4.675, 2.296], [-4.858, -2.805, 2.929], [-6.478, 0.0, 2.929], [-3.239, 0.0, 2.929], [-4.858, 2.805, 2.929], [0.0, 0.0, 2.929], [-1.619, 2.805, 2.929], [-3.239, 5.61, 2.929], [-4.829, -2.819, 4.944], [-6.524, -0.011, 4.923], [-3.23, 0.082, 4.879], [-4.864, 2.726, 4.915], [-0.028, 0.004, 4.948], [-1.569, 2.825, 4.912], [-3.268, 5.601, 4.927], [-6.456, -3.732, 5.633], [-1.639, 4.662, 5.612], [-4.84, -0.917, 5.419], [-6.521, 1.868, 5.578], [-1.693, -0.935, 5.493], [-3.206, 1.903, 5.683], [-4.85, 4.592, 5.541], [-2.528, 3.417, 7.786], [-7.244, 2.765, 8.368], [-1.642, 1.048, 7.738], [-3.455, -4.404, 8.005], [-4.639, -0.471, 7.298], [-5.883, 0.852, 7.886], [-1.926, -0.932, 7.529], [-2.169, 6.006, 7.878], [0.386, 2.336, 8.324], [0.851, 3.804, 9.387], [-2.887, -2.872, 9.224], [-3.607, -1.039, 8.863], [-4.825, 0.529, 9.788], [-3.454, 3.247, 9.772], [-2.18, 0.328, 9.954], [0.488, 4.861, 11.062], [-3.466, 1.582, 10.806], [-4.004, 4.815, 11.048], [-4.042, -1.921, 11.452], [-0.255, 0.12, 11.102], [-0.461, 6.903, 11.432], [-1.455, -1.672, 11.48], [-0.171, 2.17, 11.555], [-1.586, 4.488, 11.484], [-4.277, -4.67, 11.443], [-4.558, 0.439, 12.374], [-3.63, 2.993, 12.475], [-4.966, -3.235, 12.868], [-5.695, 2.222, 12.904], [-1.724, 6.045, 12.99], [-2.868, -0.913, 12.912], [-1.498, 2.92, 12.957], [-5.566, -0.516, 14.385], [-3.899, 4.291, 14.373], [-0.485, 0.37, 14.509], [0.137, 2.75, 15.235], [-4.635, 1.85, 15.401], [-1.435, -1.848, 15.298], [-4.59, -4.678, 15.242], [-3.034, 0.063, 15.367], [-1.499, 4.61, 15.265], [-3.901, -2.264, 16.218], [-2.243, 2.334, 16.306], [-0.555, 6.93, 16.304], [-0.088, 4.183, 17.775], [-4.938, 3.278, 17.791], [-1.672, -0.47, 17.786], [0.484, 1.402, 17.736], [-4.391, 0.459, 17.845], [-2.782, 5.142, 17.769], [-2.262, 2.395, 19.211], [-0.555, 6.906, 19.35], [-3.878, -2.319, 19.185]]}, "structure_relaxed_in_r2scan": {"lattice_angstrom": [[-1.619, 8.415, 0.0], [-6.478, -5.61, 0.0], [3.77, -0.133, 35.572]], "species": ["Ni", "Ni", "Ni", "Ni", "Ni", "Ni", "Hf", "Hf", "Hf", "Hf", "O", "Hf", "Hf", "O", "Hf", "Hf", "O", "O", "O", "Zn", "O", "O", "Hf", "O", "O", "Zn", "Zn", "Zn", "Zn", "Zn", "Zn", "O", "O", "O", "O", "O", "O", "O", "Zn", "Zn", "Zn", "Zn", "Zn", "Zn", "Zn", "O", "O", "O", "O", "O", "O", "O", "Zn", "Zn", "Zn", "Zn", "Zn", "Zn", "Zn", "O", "O", "O", "O", "O", "O", "O", "Zn", "Zn", "Zn", "Zn", "Zn", "Zn", "Zn", "O", "O", "O", "O", "O", "O", "O", "Zn", "Zn", "Zn", "Zn", "Zn", "Zn", "Zn", "O", "O", "O", "O", "O", "O", "O", "Zn", "Zn", "Zn", "Zn", "Zn", "Zn", "Zn", "O", "O", "O", "O", "O", "O", "O", "Zn", "Zn", "Zn", "Zn", "Zn", "Zn", "Zn", "Zn", "Zn", "Zn", "Zn", "O", "Zn", "O", "Zn", "Zn", "O", "O", "Hf", "O", "O", "O", "Hf", "Hf", "Hf", "O", "Hf", "O", "O", "O", "O", "O", "O", "O", "Hf", "Hf", "Hf", "Hf", "Hf", "Hf", "Hf", "Hf", "Ni", "Ni", "Ni", "Ni", "Ni", "Ni", "Hf", "Hf", "Hf", "Hf", "Hf", "Hf", "Hf", "Hf", "Hf", "Hf", "Hf", "Hf"], "cartesian_positions_angstrom": [[-6.777, 0.107, -15.396], [-5.108, -1.665, -15.345], [-3.522, 2.944, -15.403], [-2.036, 0.999, -15.315], [-5.102, 4.782, -15.164], [-1.947, 7.518, -15.158], [-6.05, -4.067, -14.735], [-4.485, 0.788, -14.533], [-2.54, 5.025, -14.152], [-2.742, -1.296, -13.191], [-6.765, -3.24, -13.015], [-5.795, -1.479, -12.767], [-2.193, 1.787, -12.619], [-1.073, 5.241, -12.568], [-5.034, 3.902, -12.502], [-7.702, 1.721, -12.419], [-2.943, 3.773, -12.41], [-4.099, -2.578, -12.25], [-1.444, -0.105, -12.046], [-4.774, 1.03, -11.913], [-6.845, 3.44, -11.318], [-6.251, -1.681, -10.678], [-1.762, 4.513, -10.639], [-1.8, 2.334, -10.618], [-1.599, 6.596, -10.493], [-6.329, -3.716, -10.256], [-4.476, -0.717, -10.076], [-1.992, -1.284, -10.054], [-6.181, 1.791, -10.022], [-3.671, 2.032, -9.962], [-4.491, 4.694, -9.795], [-1.669, 4.623, -8.464], [-6.421, -3.746, -8.286], [-4.881, -0.9, -8.118], [-1.608, -0.915, -8.101], [-6.474, 1.885, -8.111], [-3.273, 1.879, -8.048], [-4.892, 4.682, -7.919], [-1.586, 2.78, -7.624], [-6.554, -0.031, -7.596], [-0.002, 0.03, -7.54], [-4.908, -2.749, -7.481], [-3.178, 5.625, -7.493], [-3.238, -0.008, -7.466], [-4.885, 2.788, -7.368], [-4.879, -2.783, -5.516], [-6.514, -0.005, -5.611], [-3.239, 0.0, -5.501], [-4.864, 2.8, -5.433], [-0.0, 0.016, -5.559], [-1.601, 2.811, -5.632], [-3.211, 5.603, -5.543], [-6.487, -3.736, -4.898], [-1.61, 4.648, -4.895], [-4.886, -0.906, -4.904], [-6.507, 1.85, -4.898], [-1.608, -0.933, -4.902], [-3.204, 1.88, -4.901], [-4.866, 4.702, -4.902], [-6.478, -3.74, -2.929], [-1.619, 4.675, -2.929], [-4.858, -0.935, -2.929], [-6.478, 1.87, -2.929], [-1.619, -0.935, -2.929], [-3.239, 1.87, -2.929], [-4.858, 4.675, -2.929], [-4.858, -2.805, -2.296], [-6.478, 0.0, -2.296], [-3.239, 0.0, -2.296], [-4.858, 2.805, -2.296], [0.0, 0.0, -2.296], [-1.619, 2.805, -2.296], [-3.239, 5.61, -2.296], [-4.858, -2.805, -0.316], [-6.478, 0.0, -0.316], [-3.239, 0.0, -0.316], [-4.858, 2.805, -0.316], [0.0, 0.0, -0.316], [-1.619, 2.805, -0.316], [-3.239, 5.61, -0.316], [-6.478, -3.74, 0.316], [-1.619, 4.675, 0.316], [-4.858, -0.935, 0.316], [-6.478, 1.87, 0.316], [-1.619, -0.935, 0.316], [-3.239, 1.87, 0.316], [-4.858, 4.675, 0.316], [-6.478, -3.74, 2.296], [-1.619, 4.675, 2.296], [-4.858, -0.935, 2.296], [-6.478, 1.87, 2.296], [-1.619, -0.935, 2.296], [-3.239, 1.87, 2.296], [-4.858, 4.675, 2.296], [-4.858, -2.805, 2.929], [-6.478, 0.0, 2.929], [-3.239, 0.0, 2.929], [-4.858, 2.805, 2.929], [0.0, 0.0, 2.929], [-1.619, 2.805, 2.929], [-3.239, 5.61, 2.929], [-4.84, -2.821, 4.92], [-6.556, 0.028, 4.934], [-3.249, 0.096, 4.87], [-4.864, 2.757, 4.9], [-0.03, 0.034, 4.925], [-1.571, 2.84, 4.918], [-3.276, 5.621, 4.905], [-6.45, -3.718, 5.672], [-1.679, 4.672, 5.609], [-4.853, -0.917, 5.374], [-6.507, 1.942, 5.646], [-1.678, -0.908, 5.459], [-3.221, 1.907, 5.649], [-4.847, 4.616, 5.567], [-2.846, 3.164, 7.788], [-7.086, 2.617, 8.298], [-1.535, 1.004, 7.764], [-3.529, -4.219, 8.012], [-4.889, -0.564, 7.273], [-6.576, 0.304, 7.631], [-2.039, -0.908, 7.443], [-2.607, 5.811, 7.916], [0.552, 2.212, 8.335], [0.867, 3.748, 9.443], [-2.662, -2.752, 9.246], [-3.719, -1.006, 8.777], [-4.723, 0.47, 9.836], [-3.386, 3.219, 9.798], [-2.052, 0.374, 9.875], [0.502, 4.873, 11.097], [-3.374, 1.525, 10.809], [-3.901, 4.815, 11.078], [-3.969, -1.955, 11.498], [-0.254, 0.078, 11.065], [-0.4, 6.918, 11.442], [-1.392, -1.64, 11.534], [-0.127, 2.099, 11.614], [-1.598, 4.512, 11.503], [-4.145, -4.647, 11.508], [-4.512, 0.416, 12.406], [-3.564, 2.981, 12.495], [-4.914, -3.225, 12.885], [-5.603, 2.2, 12.916], [-1.656, 6.062, 13.059], [-2.83, -0.923, 12.964], [-1.475, 2.912, 12.978], [-5.534, -0.524, 14.398], [-3.849, 4.272, 14.476], [-0.488, 0.391, 14.635], [0.166, 2.745, 15.262], [-4.596, 1.862, 15.43], [-1.402, -1.837, 15.342], [-4.566, -4.678, 15.238], [-3.011, 0.089, 15.402], [-1.474, 4.614, 15.276], [-3.884, -2.234, 16.218], [-2.225, 2.33, 16.316], [-0.5, 6.917, 16.323], [-0.061, 4.193, 17.742], [-4.915, 3.292, 17.739], [-1.65, -0.454, 17.802], [0.493, 1.415, 17.728], [-4.374, 0.467, 17.911], [-2.771, 5.165, 17.754], [-2.261, 2.449, 19.212], [-0.523, 6.91, 19.338], [-3.851, -2.347, 19.161]]}}], "notes_on_the_results": {"notes": ["in cell 1 one or more of the contact's atoms have at least four O neighbours, as in their oxide, which the mixed layer's thickness can miss; the barrier is that of this reacted interface", "in cell 1 the two interfaces together hold much more O than the semiconductor's formula gives, as the search could add and remove atoms; a real contact with less O to draw on could have another barrier", "at electron barriers under 0.37 eV the Fermi level is inside r²SCAN's own conduction band, whose electrons may hold the barrier up", "in its cell the two crystals have mixed, so the interface isn't abrupt: the barrier there is that of the mixed layer found, and not of the contact's own crystal and face, and the interface energy includes the heat of that reaction, as far as this thin cell and short search let it go", "the search could add or remove atoms at the chemical potentials given, as if from a reservoir, and the interface energy includes what that gained; had the two crystals been their only source, with pure elements left over, the same cells would give −3.04 J/m², or less if those elements reacted in turn"]}, "run_times": ["structure search with the learned potential PET-MAD (168 atoms): 1,047 s on 16 vCPUs (AMD EPYC).", "r²SCAN relaxation in our DFT code (168 atoms): 356 s on 16 vCPUs (AMD EPYC).", "r²SCAN single point in our DFT code (168 atoms): 2,270 s on 16 vCPUs (AMD EPYC)."]}